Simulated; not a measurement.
{"formula": "Ga2S3", "space_group": "Cc", "property": "point defect", "of": {"defect": "S vacancy", "site": ["S", "4a", 0.202, 0.0894, 0.6343]}, "method": {"name": "r²SCAN supercell at one k-point, searched from several starting structures in PBEsol, corrected for its size, and set against HSE06's band edges", "program": "VASP 6.6.1, with our DFT code for the band edges and the permittivity, and pydefect 0.10.1 for the correction", "known_error": "Seven anion vacancies' levels were 0.6 eV from measured ones on average; formation energies were 0.5 eV off for Schottky and Frenkel pairs, nearly all in halides, and a like calculation of neutral oxygen vacancies was 0.8 eV off."}, "notes": ["The remaining notes are on the crystal's structure and ground state.", "The gap in r²SCAN is typically 20 to 30% too narrow, by our tests."], "caution": "Some of these results are doubtful; see the notes after them.", "values": {"host_band_gap_eV": 2.94, "stable_charges": [2, 0, -1, -2], "transition_levels": [{"charges": "+2/0", "above_valence_band_eV": 0.52, "below_conduction_band_eV": 2.43}, {"charges": "0/-1", "above_valence_band_eV": 2.44, "below_conduction_band_eV": 0.51}, {"charges": "-1/-2", "above_valence_band_eV": 2.48, "below_conduction_band_eV": 0.46}], "formation_energy_with_fermi_level_at_valence_band_top_eV": {"+2": -0.32, "+1": 0.68, "0": 0.72, "-1": 3.15, "-2": 5.63}, "formation_energy_with_fermi_level_in_mid_gap_eV": 0.72, "growth_for_these_energies": {"favours_the_defect": "most", "chemical_potentials_from_elements_at_0_K_eV": {"S": -0.95}, "in_equilibrium_with": ["solid GaS from the Materials Project"]}, "opposite_growth": {"chemical_potentials_from_elements_at_0_K_eV": {"S": 0.0}, "in_equilibrium_with": ["elemental S"], "adds_to_formation_energy_eV": 0.95}, "unpaired_electrons": {"+2": 0, "0": 0, "-1": 1, "-2": 0}, "capture_of_a_carrier": {"charge_before": 2, "captures": "electron", "zero_phonon_line_eV": 1.95, "relaxation_energy_eV": 1.26, "mean_phonon_energy_meV": 13, "huang_rhys_factor": 99.8, "classical_barrier_to_nonradiative_capture_eV": 0.09, "emission_peak_if_radiative_eV": 0.69, "emission_width_at_300_K_eV": 0.61}}, "structure": {"cell": {"a": 11.254, "b": 6.459, "c": 7.059, "beta": 121.07}, "sites": [["Ga", "4a", 0, 0.0663, 0], ["Ga", "4a", 0.159, 0.4024, 0.4902], ["S", "4a", 0.0304, 0.4128, 0.1076], ["S", "4a", 0.202, 0.0894, 0.6343], ["S", "4a", 0.3631, 0.4129, 0.117]], "relaxed_in": "r²SCAN", "starting_structure": "a measured one from the Crystallography Open Database"}, "ground_state": {"method": "r²SCAN", "program": "our DFT code", "energy_above_hull_meV_per_atom": 0, "magnetic_order": "none"}, "notes_on_the_results": {"notes": ["Charges from +2 to −2 were calculated, in a supercell of 50 atoms whose images lie 9.7 Å apart. There, at one mean-value k-point, away from Γ, VASP relaxed 16 defect structures with PBEsol, and then, with r²SCAN, the best at each charge that the defect held. A relaxation stops, often at its first step in the second functional, once it is predicted to gain under 4 meV more in the first or 8 meV in the second, and that gain is counted. One that runs out of steps may have up to 50 meV left. The size correction (after Kumagai and Oba) uses a static permittivity of 7.8 to 11.7 by axis. Of three sites it is on the one that is lowest at a charge of +2, by 0.08 and 0.72 eV in PBEsol. Its other charges were started only there, and on another site its levels may differ.", "Aligned by the mean electrostatic potential, HSE06's valence-band top lies 0.42 eV below r²SCAN's, and its conduction-band bottom 0.20 eV above r²SCAN's, whose gap is 2.33 eV with the supercell's settings. Unless it is said below, a deep level stays put while those edges move, so its depth changes by that edge's shift.", "The level (+2/0) takes more than one electron at once (negative U), and there the charge +1 lies 0.48 eV higher.", "At a charge of +2, one Ga atom nearby moves 1.4 Å away from the site, and then has 4 S at 2.25 to 2.44 Å, while one other Ga atom moves 0.8 Å away from the site. At a charge of 0, its 2 nearest Ga (at first 2.20 Å away) move about 0.35 Å inwards. At a charge of −1, with one unpaired electron and 56% of the atoms' spin on two Ga, its 2 nearest Ga (at first 2.20 Å away) move about 0.4 Å inwards. At a charge of −2, its 2 nearest Ga (at first 2.20 Å away) move about 0.5 Å inwards.", "At a charge of +2 the defect can capture an electron from the conduction-band bottom, which frees 1.95 eV. The atoms then move, by 7.2 amu^½ Å in mass-weighted distance, and give 1.26 eV to phonons, so the emission peaks at 0.69 eV. Of that relaxation, 0.13 eV is the correction for the cell's size, mostly for the ions' polarisation beyond it. The motion and its forces are only those within the cell. By the forces that set off that motion, the phonons' mean energy is 13 meV, and so the Huang–Rhys factor is 100. That makes the band 0.30 eV wide at half its height in the cold, and 0.61 eV at 300 K. The two states' parabolas cross 0.09 eV up, which is the classical barrier to capture without light. Any error in HSE06's gap passes into these energies. This capture is at the level (+2/+1), 1.00 eV above the valence-band top and 1.95 eV below the conduction-band bottom. That isn't among the levels above, since the state at a charge of +1 misses being stable by 0.48 eV where it comes nearest. In that state, with one unpaired electron and 54% of the atoms' spin on one Ga, one Ga atom nearby moves 1.5 Å away from the site, and then has 4 S at 2.25 to 2.43 Å. Stiff modes rule the phonons' mean energy, so the Huang–Rhys factor is a lower bound. In our tests in GaN, this method's emission peaks were 0.15 to 0.9 eV too low.", "With the Fermi level less than 0.16 eV above the valence-band top, or less than 0.13 eV below the conduction-band bottom, its energy is below zero, so it would form until it had pushed the Fermi level back.", "The charge −1 is stable by only 0.02 eV, which is within this method's error, so it may not be stable at all. Only the nearest neighbours are listed, so longer bonds may be left out. HSE06 often makes so wide a gap too narrow, by a few tenths of an eV or, in the widest, by over 2 eV, so levels may lie further from one edge or both than is given, and one just inside the true gap may be missed. The edges' error also passes into the formation energies of charged states, and of those with a shallow or localised carrier."]}, "run_times": {"this_property": ["Our DFT code, r²SCAN single point (10 atoms, 48 k-points): 10 s on 4 vCPUs (AMD EPYC).", "Our DFT code, HSE06 single point with band energies (10 atoms, 48 k-points, bands at 3 k-points): 65 s on 16 vCPUs (AMD EPYC).", "Our DFT code, r²SCAN single point with band energies (10 atoms, 100 k-points, bands at 4 k-points): 10 s on 4 vCPUs (AMD EPYC).", "Our DFT code, r²SCAN DFPT Γ-point phonons, permittivity and Born charges with their ground state (10 atoms, 72 k-points, further k-points of its own for the field's response): 42 s on 16 vCPUs (AMD EPYC).", "pydefect, finite-size charge corrections, 18 runs: 2 to 3 s each on 4 vCPUs (Intel Xeon), summing to 41 s.", "Its runs, timed or not, include those on the perfect crystal, and any on an element, but not those behind its hull of competing phases."]}}